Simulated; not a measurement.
{"property": "capture of carriers at a defect's level", "host": "monoclinic HfO₂", "formula": "HfO2", "space_group": "P2_1/c", "defect": "Si on a site of Hf next to a vacancy of Hf", "symbol": "Si_Hf–v_Hf", "level": "(-2/-3)", "series": ["Capture at the levels of Si_Hf–v_Hf in monoclinic HfO₂", "Capture at the (-2/-3) level of Si_Hf in monoclinic HfO₂, alone and with a neighbouring defect", "Capture at the (-2/-3) level of v_Hf in monoclinic HfO₂, alone and with a neighbouring defect"], "method": "Every value is calculated by DFT, and not measured, in our plane-wave PAW DFT code. Each is under its method's name: the screened hybrid HSE06; DD-r²SCAN, which is r²SCAN with a share of 1/ε∞ = 0.22 of unscreened exact exchange; the middle-range hybrid HISS; or plain r²SCAN, whose gap is too narrow. The cell has 144 sites, on r²SCAN's lattice, with one mean-value k-point and smooth cutoffs centred on 510 eV (HSE06 and HISS) and 540 eV (DD-r²SCAN and r²SCAN). Each charge's start came from a search of many sites, shapes and spins in r²SCAN and HSE06, on an earlier build. HSE06 relaxed those starts. To find two states that a downhill path joins, one charge's structure is then given the other charge and relaxed. Each method relaxed both states at those spins, and followed each along the line through the minima, with closed shells kept unpolarised. Lower electronic states were searched for at both minima's structures, and not at the other points. The points take a looser SCF tolerance than the default, which moved a test's energy by under 0.2 meV. Where the carrier leaves its orbital on the defect, the difference of the two curves is extended as a straight line. Levels have Kumagai and Oba's correction (Phys. Rev. B 89, 195205), and count from that method's own band edges. The ions beyond the cell are added, as a second vibration that a point charge displaces, to the relaxation energies, Huang–Rhys factors, light, barriers and cross-sections. Cross-sections follow Alkauskas, Yan and Van de Walle (Phys. Rev. B 90, 075202), on each method's anharmonic curves. All take HSE06's electron–phonon coupling with the bands within 26 meV of the edge, uncorrected for the cell's charge, and a point charge's Sommerfeld factor at HSE06's harmonic mean mass. That analysis is by our own code. There is no spin–orbit coupling, dispersion term, vibrational entropy or narrowing of the gap by vibrations.", "lab_check": {"result": "This kind missed most of the marks that were set before it was compared with measurements. Only its levels passed. The figures are HSE06's, mostly for Si, Ge and GaN, and no gate oxide or silicon nitride was checked.", "levels": "Passed in HSE06 and DD-r²SCAN, and missed in the other two. 55 of 57 were found, and missed by 0.13 eV on average (10% of the gap), and by up to 0.67. DD-r²SCAN's missed by 0.13, HISS's by 0.18 and r²SCAN's by 0.28. Differences within a host missed by 0.14 eV, which is 90% of their mean size, though those over 0.2 eV had the right sign in 93% of pairs. The only three in oxides (Ga₂O₃ and ZnO) were all about 0.4 eV too shallow (34 to 71% of their depth). HSE06's gaps of GaN and AlN are 8% too narrow, and the other hybrids' 5 to 16% too wide. Oxides' gaps may be further off.", "relaxation_energies": "Missed. 20 were too large by 0.17 eV on average (53% of the measured mean), as an offset and not a factor, and the other hybrids' were larger still. In GaN about 0.07 eV of that comes from how the measured ones are defined. Changes within a host were good to 28%, and those over 0.1 eV had the right sign in 96% of pairs. Ten phonon energies were 37% too low, largely as they leave out the ions beyond the cell.", "light": "Missed. All 16 energies were too low, by 0.45 eV on average (17%; DD-r²SCAN's missed by 12% and HISS's by 11%) and by up to 1.3 in ZnO, though changes over 0.2 eV within a host all had the right sign. Ten widths in GaN were within 11% on average, but their order was unreliable.", "cross_sections": "Missed badly. 30 of 44 got a value. The 16 that release under three times their relaxation energy were off by a median factor of 10, and by up to 10⁵. The other 14 were off by a median factor of about 6,000, and by up to 10¹⁰ or more, nearly all too low, as were all 7 at attractive centres.", "barriers": "Missed. The cross-sections' own had a value for only 11, which missed by 0.02 eV on average, or as much as their size. Of the 16 classical barriers on the curves, 8 were under 0.1 eV, and the rest were 0.12 to 2.3 eV. So a high barrier or a small cross-section here doesn't show that the real capture is slow."}, "known_error": "A random sample, of 69 levels of 25 defects, was repeated in HSE06 in a cell about twice as large, at one k-point. In gaps over 2 eV the levels moved by 0.3% of the gap on average, the relaxation energies by 1.5% of their mean and the barriers by 5% of theirs. In narrower gaps those were 1.3%, 7% and 27%, the last mostly in a few cases. Cross-sections typically moved under twofold, but at worst by over 10⁵ (in Ge). By the later, fuller set of those repeats, about one in nine distances between the minima, and one in seven Huang–Rhys factors, moved by 10% or more. Searching 26 crossings in all coordinates changed their barriers by about 20% of their mean, and lowered 5 by over 0.1 eV. In a small cell, VASP's HSE06 repeated 172 sums of the two relaxation energies to 0.3% of their mean in the wider gaps, and to 0.5% in the narrower. In one more it ended in another electronic state, and was 55% higher. A barrier that rests on an extended curve is rough. Searching 61 defects again, with three times the random moves, found a lower state at 7 of their 183 stable charges (4%).", "definitions": "Q is the mass-weighted distance along the straight line from the higher charge's minimum (x = 0) to the lower's (x = 1). A charge's relaxation energy is its energy at the other's structure above its own minimum. Its phonon energy is from the cell's curvature along Q about that minimum, and its Huang–Rhys factor counts the phonons in its relaxation. A barrier on the curves is the least classical energy at which the two states meet, with the carrier at its band's edge. Tunnelling or a crossing off the line can make a real activation energy far lower, and a repulsive centre's field adds to it. Marcus's is (released − λ)²/4λ, for the mean relaxation energy λ, where the two are within twofold. A capture is inverted if it releases more than the final charge's relaxation energy. Light's energies are vertical ones, between the level and that band's edge. They're given where they lie in the gap and both charges keep the carrier on the defect, and don't show that it glows. A width is at half height, for a Gaussian. It takes one vibration along the line for all those in the cell, and so is narrower than they would give wherever soft and stiff ones both take part. A cross-section is for direct capture by many phonons alone, into one final structure, and is the coefficient over √(3kT/m), with the density-of-states mass. It leaves out capture through excited or hydrogen-like states, other vibrations, Auger capture and light, so a real one can be far larger. The carrier is taken to be in its band, though many oxides trap holes by themselves. A host's atom between the sites, with an empty site beside it, has sometimes just swung aside by about 1 Å, with its bonds whole. A small v is a vacancy.", "notes_with_values_in_HSE06_unless_they_name_another_method": ["In this host HSE06 traps a hole with no defect, about 0.11 eV from its band's edge. So a defect binds one only by as much as its level is deeper than that.", "Some of these results are doubtful; see the notes after them."], "band_gap_eV": {"HSE06": 5.72, "DD-r²SCAN": 6.58, "HISS": 6.58, "r²SCAN": 4.59}, "level_above_valence_band_eV": {"HSE06": 1.87, "DD-r²SCAN": 2.04, "HISS": 2.28, "r²SCAN": 0.93}, "distance_between_the_minima_u½Å": {"HSE06": 5.83, "DD-r²SCAN": 5.92, "HISS": 6.01, "r²SCAN": 5.7}, "longest_move_of_an_atom_Å": {"HSE06": 1.07, "DD-r²SCAN": 1.1, "HISS": 1.13, "r²SCAN": 1.04}, "part_of_each_relaxation_energy_from_ions_beyond_the_cell_eV": 0.28, "states": [{"charge": -2, "net_spin_μB": 0, "structure_in_HSE06": "One O lies between the sites, with 1 O at 1.46 Å and 2 Hf at 2.07 to 2.85 Å. One Si lies between the sites, with 4 O at 1.57 to 1.72 Å and 1 Hf at 2.83 Å. A 7-fold site of Hf is empty, 3.79 Å from the O and 1.87 Å from the Si. A 7-fold site of Hf is empty, 2.77 Å from the O and 1.94 Å from the Si. A 3-fold site of O is empty, 1.36 Å from the O and 3.33 Å from the Si. Those two atoms are 3.70 Å apart.", "relaxation_is_a_rough_one_from_an_extended_curve_in": "HSE06 and DD-r²SCAN", "relaxation_energy_eV": {"HSE06": 2.7, "DD-r²SCAN": 2.85, "HISS": 3.44, "r²SCAN": 1.39}, "phonon_energy_meV": {"HSE06": 60, "DD-r²SCAN": 60, "HISS": 65, "r²SCAN": 53}, "Huang_Rhys_factor": {"HSE06": 44.0, "DD-r²SCAN": 47.0, "HISS": 52.0, "r²SCAN": 24.0}}, {"charge": -3, "net_spin_μB": 1, "structure_in_HSE06": "One Si lies between the sites, with 4 O at 1.57 to 1.72 Å and 1 Hf at 2.84 Å. A 7-fold site of Hf is empty, 1.87 Å from the Si. A 7-fold site of Hf is empty, 1.94 Å from the Si. The two empty sites are 3.31 Å apart.", "relaxation_is_a_rough_one_from_an_extended_curve_in": "HSE06, DD-r²SCAN, HISS and r²SCAN", "relaxation_energy_eV": {"HSE06": 4.85, "DD-r²SCAN": 5.13, "HISS": 5.49, "r²SCAN": 4.44}, "phonon_energy_meV": {"HSE06": 32, "DD-r²SCAN": 32, "HISS": 33, "r²SCAN": 31}, "Huang_Rhys_factor": {"HSE06": 150.0, "DD-r²SCAN": 150.0, "HISS": 160.0, "r²SCAN": 140.0}}], "electron_capture": {"reaction": "Si_Hf–v_Hf(-2) + e⁻ → Si_Hf–v_Hf(-3)", "centre": "repulsive", "energy_released_eV": {"HSE06": 3.85, "DD-r²SCAN": 4.54, "HISS": 4.29, "r²SCAN": 3.65}, "barrier_rests_on_an_extended_curve_in": "HSE06, DD-r²SCAN, HISS and r²SCAN", "barrier_on_the_curves_eV": {"HSE06": 0.08, "DD-r²SCAN": 0.03, "r²SCAN": 0.05}, "Marcus's_barrier_eV": {"HSE06": 0.0, "DD-r²SCAN": 0.02, "HISS": 0.0}, "no_cross_section": "No usable electron–phonon coupling was obtained."}, "hole_capture": {"reaction": "Si_Hf–v_Hf(-3) + h⁺ → Si_Hf–v_Hf(-2)", "centre": "attractive", "energy_released_eV": {"HSE06": 1.87, "DD-r²SCAN": 2.04, "HISS": 2.28, "r²SCAN": 0.93}, "barrier_rests_on_an_extended_curve_in": "r²SCAN", "Marcus's_barrier_eV": {"HSE06": 0.24, "DD-r²SCAN": 0.24, "HISS": 0.27}, "no_cross_section": "No usable electron–phonon coupling was obtained."}, "agreement_between_methods": {"the_level_lies": {"in the gap's lower half": "HSE06, DD-r²SCAN, HISS and r²SCAN"}, "the_lower_barrier_on_the_curves_is": {"the electron's": "HSE06, DD-r²SCAN, HISS and r²SCAN"}, "the_electron's_capture_is": {"not inverted": "HSE06, DD-r²SCAN, HISS and r²SCAN"}, "the_hole's_capture_is": {"not inverted": "HSE06, DD-r²SCAN, HISS and r²SCAN"}, "range_of_λ_among_the_hybrids_as_percent_of_its_mean": 17}, "atoms_in_HSE06": {"orbital_that_takes_the_carrier": "By Löwdin's projections at x = 0.44 and one k-point, which can make like atoms differ, it has 52% on O1 (mostly p) and 34% on O2 (mostly p), and 1% on the half of the atoms that is furthest from the defect.", "bonds_and_near_distances_that_change_most_Å_from_-2_to_-3": ["O2–O1 1.462 → 2.560", "O1–O7 4.830 → 3.920", "Hf2–O1 3.006 → 2.211", "Hf3–O1 2.849 → 3.538", "O1–O4 3.684 → 3.072", "O1–O9 3.233 → 2.676", "Hf5–O2 2.364 → 2.153", "Hf1–O2 2.179 → 2.051", "O12–Hf1 2.114 → 2.224"], "columns": "atom | place at x = 0, in Å from the defect's middle | move to x = 1, in Å | moments at x = 0 and 1, in μB | Bader charges likewise", "nearest_atoms": ["O1 | -0.03 -1.98 0.44 | 0.06 0.76 0.76 | 0.00 0.83 | -0.66 -0.78", "Si1 | 0.34 1.45 -0.90 | 0.00 -0.01 -0.01 | 0.00 0.00 | 3.30 3.30", "O2 | -0.44 -3.38 0.41 | -0.18 -0.17 -0.04 | 0.00 0.07 | -0.81 -1.34", "O3 | 0.50 -0.01 -1.45 | 0.00 -0.02 0.00 | 0.00 0.00 | -1.53 -1.54", "O4 | -0.59 1.66 0.36 | 0.01 0.01 -0.01 | 0.00 0.01 | -1.54 -1.53", "O5 | -0.07 2.48 -2.12 | 0.00 -0.01 -0.01 | 0.00 0.00 | -1.54 -1.54", "O6 | 1.92 2.06 -0.64 | 0.00 0.00 -0.01 | 0.00 0.00 | -1.55 -1.55", "Hf1 | -2.00 -2.01 1.05 | 0.11 -0.09 -0.01 | 0.00 0.01 | 2.72 2.73", "Hf2 | 0.74 -1.68 3.33 | -0.03 0.06 -0.07 | 0.00 0.01 | 2.74 2.75", "O7 | 1.84 2.11 2.20 | 0.00 -0.01 0.01 | 0.00 0.00 | -1.34 -1.34", "O8 | -2.09 -0.60 -3.10 | 0.00 -0.01 0.01 | 0.00 0.00 | -1.34 -1.34", "O9 | 2.20 -0.64 2.37 | 0.14 0.01 0.06 | 0.00 0.00 | -1.37 -1.36", "O10 | -2.62 -0.66 -0.29 | 0.03 -0.06 0.01 | 0.00 0.00 | -1.34 -1.34", "O11 | -2.59 2.13 -3.29 | 0.02 -0.01 0.01 | 0.00 0.00 | -1.36 -1.36", "Hf3 | 1.53 -1.64 -1.92 | 0.04 0.01 -0.04 | 0.00 0.00 | 2.78 2.77", "O12 | -2.85 -0.51 2.29 | 0.00 0.00 0.01 | 0.00 0.00 | -1.41 -1.41", "Hf4 | 1.24 -4.73 0.69 | -0.13 0.06 -0.03 | 0.00 0.00 | 2.75 2.76", "Hf5 | -1.36 -4.24 -1.60 | 0.01 0.03 0.05 | 0.00 0.00 | 2.76 2.76"]}, "curves_in_HSE06": {"columns": "x | Q in u½Å | the cell's energy in eV above its own minimum, of Si_Hf–v_Hf(-2) | of Si_Hf–v_Hf(-3). Brackets mark a point that the curve leaves out, as one charge's electrons are changing their state there or before it, and a dash one that wasn't obtained.", "points": ["-0.35 | -2.02 | 2.627 | –", "-0.27 | -1.56 | 1.431 | –", "-0.19 | -1.09 | 0.631 | –", "-0.11 | -0.66 | 0.208 | (4.550)", "0.00 | 0.00 | 0.000 | (4.228)", "0.11 | 0.65 | 0.147 | 3.387", "0.22 | 1.30 | 0.499 | 2.395", "0.33 | 1.94 | 0.945 | 1.631", "0.44 | 2.59 | 1.396 | 1.082", "0.56 | 3.24 | 1.782 | 0.688", "0.67 | 3.89 | 2.054 | 0.398", "0.78 | 4.54 | 2.214 | 0.186", "0.89 | 5.18 | 2.301 | 0.049", "1.00 | 5.83 | (2.361) | 0.000", "1.19 | 6.94 | (2.497) | 0.160", "1.37 | 7.97 | (2.799) | 0.574", "1.59 | 9.30 | – | 1.429", "1.81 | 10.53 | – | 2.576"]}, "host_crystal": {"primitive_cell_Å": ["5.1136 0.0000 -0.0068", "0.0000 5.1816 0.0000", "-0.8647 0.0000 5.2237"], "supercell_matrix": [[-1, 2, -1], [1, 2, 1], [2, -1, -1]], "nearest_image_Å": 12.4, "means_over_directions_in_r²SCAN": {"optical_permittivity": 4.55, "static_permittivity": 17.6, "mean_longitudinal_optical_phonon_meV": 83}, "masses_of_one_band_and_valley_in_HSE06": {"electron": {"density_of_states": 1.6, "harmonic_mean": 1.3}, "hole": {"density_of_states": 3.1, "harmonic_mean": 2.7}}}, "notes_on_the_results": {"notes_with_values_in_HSE06_unless_they_name_another_method": ["In Si_Hf–v_Hf(-2), Si has left its site.", "At the other charge's structure Si_Hf–v_Hf(-2) has a lower electronic state than the one whose values are given: by 1.47 eV in HISS (net spin 2 μB) and 0.57 eV in r²SCAN (net spin 2 μB).", "In Si_Hf–v_Hf(-3), Si has left its site.", "When the search's Si_Hf–v_Hf(-2), which is 0.42 eV above the lowest, was given an electron, it relaxed to a state 0.95 eV above the lowest Si_Hf–v_Hf(-3).", "In HSE06, DD-r²SCAN, HISS and r²SCAN an atom moves by over 0.6 Å, so one straight vibration describes the change only roughly.", "In r²SCAN the relaxation energy of Si_Hf–v_Hf(-2) is from a calculated point that the curves leave out, where the carrier has partly spread. The extended curve passes above it, at 1.85 eV, since the spreading lowers that point and the extension can overshoot, so the hole's barrier is rough."]}, "run_times": ["HSE06 relaxation and search for lower electronic states in our DFT code, 4 runs (143 atoms): 32 to 44 s each on one H100.", "HSE06 in our DFT code: both charges' relaxations, the points of both curves, and the searches for lower electronic states (143 atoms): 348 s on one H100.", "HSE06 relaxation of the perfect supercell, and band edges in the primitive cell, in our DFT code (144 atoms): 19 s on one H200.", "DD-r²SCAN in our DFT code: both charges' relaxations, the points of both curves, and the searches for lower electronic states (143 atoms): 431 s on one H100.", "DD-r²SCAN relaxation of the perfect supercell, and band edges in the primitive cell, in our DFT code (144 atoms): 17 s on one H200.", "HISS in our DFT code: both charges' relaxations, the points of both curves, and the searches for lower electronic states (143 atoms): 448 s on one H100.", "HISS relaxation of the perfect supercell, and band edges in the primitive cell, in our DFT code (144 atoms): 49 s on one H200.", "r²SCAN in our DFT code: both charges' relaxations, the points of both curves, and the searches for lower electronic states (143 atoms): 1,462 s on 32 vCPUs (Intel Xeon 6975P-C).", "r²SCAN relaxation of the perfect supercell, and band edges in the primitive cell, in our DFT code (144 atoms): 20 s on 32 vCPUs (AMD EPYC)."]}